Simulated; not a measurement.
{"formula": "K2Na2Eu4Ta2O13", "space_group": "C2/c", "property": "Bader charges", "method": {"name": "r²SCAN, with Bader's analysis of the density", "program": "our DFT code", "known_error": "In our tests on over 100 crystals, our DFT code's and VASP's mean charges of an element differed by 0.01 e in the median, and by about 0.3 e at most, in perchlorates, where our DFT code's match a calculation with all the electrons."}, "notes": ["Sites are numbered by element in the order of the structure's list, and are given only where an element's atoms differ by 0.05 e or more.", "A Bader charge is not an oxidation state: in a salt it's usually smaller, and in an alloy it also counts how the atoms share the space.", "Our own script averages the atoms' charges, and gives any maximum of the density on a bond between two like atoms of a non-metal or metalloid to those atoms.", "The values leave out spin–orbit coupling.", "The remaining notes are on the crystal's structure and ground state.", "r²SCAN puts Eu's filled 4f levels too high, which narrows the gap of a compound of divalent Eu or closes it, and its volume can be 5% too small. It also binds trivalent Eu too weakly, by about 0.6 eV for each Eu atom beyond its usual error, in our test against measurement.", "Beside the open 4f shell of trivalent Ce, Eu or Yb, the gap in r²SCAN usually opens at the 4f levels, and was 4 to 8 times too narrow in our tests on five oxides.", "r²SCAN can choose the wrong magnetic order, or give one to a crystal that really has none."], "caution": "The crystal's structure or ground state is in some doubt; see the notes after the results.", "structure": {"cell": {"a": 24.121, "b": 5.66, "c": 11.206, "beta": 116.6}, "sites": [["K", "8f", 0.2496, 0.0487, 0.1329], ["Na", "8f", 0.1586, 0.4652, 0.5236], ["Eu", "8f", 0.0627, 0.4663, 0.6743], ["Eu", "8f", 0.0627, 0.0416, 0.9485], ["Ta", "8f", 0.151, 0.0316, 0.2818], ["O", "4e", 0, 0.7417, 0.25], ["O", "8f", 0.001, 0.2508, 0.4786], ["O", "8f", 0.1021, 0.2298, 0.342], ["O", "8f", 0.1307, 0.1912, 0.6376], ["O", "8f", 0.1321, 0.2736, 0.1418], ["O", "8f", 0.1339, 0.2277, 0.8754], ["O", "8f", 0.2357, 0.0591, 0.3763]], "relaxed_in": "r²SCAN", "starting_structure": "a measured one from the Crystallography Open Database"}, "values": {"mean_charges_e": {"K": 0.85, "Na": 0.87, "Eu": 2.07, "Ta": 2.83, "O": -1.34}, "charges_of_unlike_sites_e": {"O1": -1.37, "O2": -1.34, "O3": -1.35, "O4": -1.33, "O5": -1.35, "O6": -1.35, "O7": -1.29}, "mean_basin_volumes_Å3": {"K": 19.2, "Na": 8.0, "Eu": 15.5, "Ta": 10.4, "O": 15.8}}, "ground_state": {"method": "r²SCAN", "program": "our DFT code", "energy_above_hull_meV_per_atom": 0, "magnetic_order": "ferromagnetic", "kind_of_order_is_decided_in_this_method": false}, "notes_on_the_results": {"notes": ["The remaining notes are on the crystal's structure and ground state.", "Its Eu has a moment of about 6 μB, which marks it as trivalent, or nearly so. The real trivalent ion has no moment in its ground state, since its orbital moment, which is left out here, cancels its spin. r²SCAN also puts its one empty majority-spin 4f level at or just above the Fermi level, which closes any real gap or makes it far too narrow.", "The magnetic order is undecided, since the lowest states are too close to rank with confidence."]}, "run_times": {"this_property": ["Our DFT code, r²SCAN single point with Bader charges (46 atoms, 64 k-points, spin-polarised): 3.6 min on 16 vCPUs (AMD EPYC)."]}}